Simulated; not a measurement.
{"formula": "Ba4SnSb", "space_group": "I4_1/amd", "property": "Bader charges", "method": {"name": "r²SCAN, with Bader's analysis of the density", "program": "our DFT code", "known_error": "In our tests on over 100 crystals, our DFT code's and VASP's mean charges of an element differed by 0.01 e in the median, and by about 0.3 e at most, in perchlorates, where our DFT code's match a calculation with all the electrons."}, "notes": ["A Bader charge is not an oxidation state: in a salt it's usually smaller, and in an alloy it also counts how the atoms share the space.", "Our own script averages the atoms' charges, and gives any maximum of the density on a bond between two like atoms of a non-metal or metalloid to those atoms.", "Electrons between the atoms, as in an electride, count as an atom's unless the density has a maximum there.", "The values leave out spin–orbit coupling."], "caution": "The crystal's structure or ground state is in some doubt; see the notes after the results.", "values": {"mean_charges_e": {"Ba": 1.15, "Sn": -2.48, "Sb": -2.13}, "mean_basin_volumes_Å3": {"Ba": 36.6, "Sn": 75.2, "Sb": 67.8}}, "structure": {"origin_choice": 2, "cell": {"a": 8.329, "c": 16.69}, "sites": [["Ba", "16f", 0.2478, 0, 1], ["Sn", "4a", 0, 0.75, 0.125], ["Sb", "4b", 0, 0.25, 0.375]], "relaxed_in": "r²SCAN", "starting_structure": "a calculated one from the Alexandria database"}, "ground_state": {"method": "r²SCAN", "program": "our DFT code", "energy_above_hull_meV_per_atom": 25, "magnetic_order": "ferromagnetic"}, "notes_on_the_results": {"notes": ["The remaining notes are on the crystal's structure and ground state.", "DFT often gives a metal weak moments that the real one lacks, so this one's may not be real."]}, "run_times": {"this_property": ["Our DFT code, r²SCAN single point with Bader charges (12 atoms, 147 k-points, spin-polarised): 34 s on 16 vCPUs (AMD EPYC)."]}}